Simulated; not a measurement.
{"formula": "Rb3Sc2Br9", "space_group": "P6_3/mmc", "property": "orbital make-up of the electronic states", "method": {"name": "r²SCAN+rVV10, with Löwdin's projections of the states", "program": "our DFT code", "known_error": "In our tests on 61 crystals, our DFT code and VASP agreed within 0.05 eV on a centre and 1 point on a share nine times in ten, but another choice of orbitals often changes a share by 10 to 60% of itself, and typically moves a centre by 0.1 eV, or by 0.3 for an early metal's d and 0.7 for a metal's p."}, "notes": ["Our DFT code projects the states on free atoms' orbitals, made orthogonal by Löwdin's method, and our own script averages over energy, so counts and shares are approximate.", "A shell's centre is the mean energy of the middle 80% of its filled states, over all its element's atoms, and its marks are the means around their 10% and 90% points. Its count includes its share of the bonds, so a formally empty shell has one too.", "Energies are from the valence-band top, and states are counted down to −17 eV. A shell may have gaps between its marks, so its centre is a mean and needn't be a level. Weight in a distant band can pull a mark far out, and the centre too.", "The shares of the highest filled and the lowest empty state are means over any states that are degenerate with them. Those within 0.3 eV can differ, since a flatter band nearby can outweigh that state.", "The rest of the states lies in shells that aren't named, such as most elements' outer s, or in no orbital, as between the atoms. Most metals' empty p shells aren't projected on, so their neighbours' counts and shares take in part of that weight.", "The d shell of Sc is wide enough to take in part of the neighbours' states, so its weight in the filled states can be too high.", "These states are calculated without spin–orbit coupling, which would split Br 4p and Rb 4p.", "The remaining notes are on the crystal's structure and ground state.", "The gap of a halide in r²SCAN+rVV10 is typically 25 to 35% too narrow, by our tests."], "values": {"filled_shells": {"Rb 4p": {"electrons_per_atom": 6.0, "centre_eV": -9.46, "lower_mark_eV": -9.5, "upper_mark_eV": -9.4}, "Sc 3d": {"electrons_per_atom": 1.6, "centre_eV": null, "lower_mark_eV": null, "upper_mark_eV": -1.0}, "Br 4p": {"electrons_per_atom": 5.5, "centre_eV": -1.47, "lower_mark_eV": -2.7, "upper_mark_eV": -0.4}}, "shares_within_0.3_eV_of_the_valence_band_top_percent": {"Br 4p": 99, "Sc 3d": 1, "the rest": 1}, "shares_within_0.3_eV_of_the_conduction_band_bottom_percent": {"Sc 3d": 83, "Br 4p": 12, "the rest": 4}, "shares_of_the_highest_filled_state_percent": {"Br 4p": 100}, "shares_of_the_lowest_empty_state_percent": {"Sc 3d": 84, "Br 4p": 10, "the rest": 6}}, "structure": {"cell": {"a": 7.469, "c": 18.857}, "sites": [["Rb", "2b", 0, 0, 0.25], ["Rb", "4f", "1/3", "2/3", 0.0724], ["Sc", "4f", "1/3", "2/3", 0.6546], ["Br", "6h", 0.5046, 0.0092, 0.25], ["Br", "12k", 0.1652, 0.3304, 0.5852]], "relaxed_in": "r²SCAN+rVV10", "starting_structure": "a calculated one from the Materials Project"}, "ground_state": {"method": "r²SCAN+rVV10", "program": "our DFT code", "energy_above_hull_meV_per_atom": 0, "magnetic_order": "none"}, "notes_on_the_results": {"notes": ["Part of Sc 3d lies far down, among the s bands, which pull its lower mark down to −8.9 eV, and can pull its centre too, which comes out at −2.10 eV, so neither is given as a value.", "The highest energy at which Rb 4p holds most of the states is −9.39 eV, and the next band begins 5.65 eV above that."]}, "run_times": {"this_property": ["Our DFT code, r²SCAN+rVV10 single point with density of states (28 atoms, 48 k-points, 243-point k-mesh for the density of states): 80 s on 16 vCPUs (Intel Xeon)."]}}